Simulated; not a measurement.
{"formula": "KZnF3", "space_group": "Pm-3m", "property": "the electronic and static permittivities, Born charges and optical vibrations at Γ", "method": {"name": "the dielectric response, starting from the crystal as relaxed in HSE06", "program": "our DFT code", "run_in": "HSE06", "as_run": ["Our DFT code calculated the response to a field and the vibrations at Γ by perturbation theory in HSE06, for the relaxed crystal."], "by_quantity": ["birefringence: HSE06, of the electrons alone, at long wavelengths; in size", "refractive index: HSE06, of the electrons alone, at long wavelengths"], "in_general": "Perturbation theory gives the electronic permittivity and, except in most magnets, the Born charges. Where it can't take the ground state's functional, another stands in. Harmonic vibrations give the ions' part. Against measurements, r²SCAN's electronic permittivity was typically 5% off (HSE06's 2%), at worst 31% high or 66% low, and the top frequency 3%. Across 120 crystals, r²SCAN's static permittivity was typically 4% off below 20, and 21% above. Our DFT code gives the electrons' response and force constants. A repeat uses VASP. Our own scripts take slopes where runs give only forces or Berry phases, impose symmetry and sum rules, find the modes, and apply Gonze and Lee's formulas."}, "notes": ["Our DFT code calculated the response to a field and the vibrations at Γ by perturbation theory in HSE06, for the relaxed crystal."], "values": {"electronic_permittivity": 2.18, "static_permittivity": 9.3, "refractive_index": 1.475, "birefringence": 0, "lowest_optical_vibration_at_Γ_in_cm⁻¹": 122, "highest_vibration_at_Γ_without_the_longitudinal_shift_in_cm⁻¹": 401, "highest_vibration_at_Γ_with_the_longitudinal_shift_in_cm⁻¹": 478}, "structure": {"cell": {"a": 4.079}, "sites": [["K", "1a", 0, 0, 0], ["Zn", "1b", 0.5, 0.5, 0.5], ["F", "3c", 0, 0.5, 0.5]], "relaxed_in": "HSE06", "starting_structure": "a measured one from the Crystallography Open Database"}, "notes_on_the_results": {"notes": ["Electronic permittivity ε∞, with the ions held: 2.18. Well below the gap and above the vibrations, the mean gives a refractive index of 1.475.", "Born charges in e, as means over directions: K +1.19, Zn +2.32, F −1.17 (principal values −1.69, −0.91 and −0.91).", "Static permittivity, with the ions free and the cell held: 9.32. Of the 7.15 that the ions add to the mean, 3.43 comes from the vibration at 188 cm⁻¹ (kinetic energy 56% F and 43% Zn) and 3.16 from that at 122 cm⁻¹ (75% K and 16% F). The polar vibrations' mean frequency, weighted by what each adds and taken over inverse squares, is 151 cm⁻¹.", "Optical vibrations at Γ, without the longitudinal shift, in cm⁻¹: 122* (×3), 156 (×3), 188* (×3), 401* (×3). Those marked * are infrared-active. The lowest one's kinetic energy is 75% K and 16% F, and the highest one's 93% F. With the field that a long polar wave brings, the highest frequency in any direction is 478 cm⁻¹, and that vibration's kinetic energy is 79% F and 18% Zn."]}, "run_times": {"this_calculation": ["Our DFT code, HSE06 DFPT Γ-point phonons with their ground state (5 atoms, 128 k-points): 48 s on 16 vCPUs (AMD EPYC).", "Our DFT code, HSE06 single point (5 atoms, 32 k-points): 4 s on 16 vCPUs (Intel Xeon).", "Our DFT code, HSE06 DFPT permittivity and Born charges with their ground state (5 atoms, 32 k-points, 32-point k-mesh for the field's response in a reduced basis, 384-point k-mesh for the sum of the electric susceptibility, 3×3×3 k-mesh for the exact exchange in that response): 41 s on 16 vCPUs (AMD EPYC).", "Together these used 25 vCPU-minutes."]}}